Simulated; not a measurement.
{"formula": "PbUO4", "space_group": "Pbcm", "property": "Seebeck coefficient against doping and temperature", "of": {"carriers": "electrons"}, "method": {"name": "Boltzmann equation at a constant relaxation time, on r²SCAN's bands with spin–orbit coupling", "program": "The DFT code and BoltzTraP2 26.3.1", "known_error": "In our only tests with gaps over 1 eV in r²SCAN, on three oxides and TiCoSb, whose gaps reach 2.2 eV, it fell short of all 14 measured coefficients, typically by a third. Our checks add no k-points between the lines that a note describes, so a value can occasionally be off by several times what they show, above all where many bands cross near an edge, as in a supercell."}, "notes": ["Each mass is that of one parabolic band with as many electrons and the same conductivity or Seebeck coefficient. Those are of the electrons alone, and count the undoped crystal's own among them.", "The values without an axis are for grains of all orientations side by side.", "While one sign of carrier conducts, the coefficient depends on how the relaxation time changes with energy, and not on its length. The second set of values has scattering in proportion to the density of states, which in doped crystals missed measurements by more, nearly always falling short, and sometimes had the wrong sign.", "Doping only moves the Fermi level in the static crystal's bands, which is crude at 10²¹ per cm³. Phonon drag and polarons are left out, and whether the crystal can be so doped or so heated isn't calculated.", "The remaining notes are on the crystal's structure and ground state.", "Where empty 5f levels set the gap, that in r²SCAN can be far narrower than a hybrid functional's, and we haven't tested it against measurement.", "With spin–orbit coupling a gap in r²SCAN is usually too narrow, so it needn't be nearer the real one than the gap without."], "caution": "Some of these results are doubtful; see the notes after them.", "values": {"net_doping_per_cm3": [1e+18, 1e+19, 1e+20, 1e+21], "seebeck_coefficient_microvolt_per_K": {"300 K": [-742, -544, -347, -159], "600 K": [-807, -609, -411, -212], "900 K": [-312, -632, -440, -241]}, "seebeck_coefficient_with_scattering_by_density_of_states_microvolt_per_K": {"300 K": [-674, -476, -279, -95], "600 K": [-762, -564, -366, -169], "900 K": [770, -474, -415, -220]}, "seebeck_coefficient_by_axis_microvolt_per_K": {"a": {"300 K": [-685, -487, -289, -97], "600 K": [-765, -566, -368, -170], "900 K": [554, -550, -404, null]}, "b": {"300 K": [-722, -523, -326, -132], "600 K": [-791, -593, -395, -197], "900 K": [-122, -626, -440, -242]}, "c": {"300 K": [-761, -562, -365, -176], "600 K": [-817, -618, -420, -220], "900 K": [-604, -639, -443, -243]}}, "conductivity_over_relaxation_time_1e18_per_ohm_m_s": {"300 K": [0.0024, 0.024, 0.23, 1.9], "600 K": [0.0011, 0.011, 0.11, 1.0], "900 K": [0.001, 0.0072, 0.071, 0.66]}, "conductivity_over_relaxation_time_by_axis_1e18_per_ohm_m_s": {"a": {"300 K": [0.00061, 0.006, 0.057, 0.37], "600 K": [0.00019, 0.0019, 0.019, 0.15], "900 K": [0.00041, 0.001, 0.01, null]}, "b": {"300 K": [0.0021, 0.021, 0.21, 1.6], "600 K": [0.00086, 0.0086, 0.085, 0.74], "900 K": [0.00086, 0.0053, 0.052, 0.47]}, "c": {"300 K": [0.0043, 0.043, 0.43, 3.8], "600 K": [0.0023, 0.023, 0.23, 2.1], "900 K": [0.0018, 0.015, 0.15, 1.4]}}, "undoped_seebeck_coefficient_microvolt_per_K": {"900 K": 768}, "undoped_seebeck_coefficient_with_scattering_by_density_of_states_microvolt_per_K": {"900 K": 767}, "undoped_seebeck_coefficient_by_axis_microvolt_per_K": {"a": {"900 K": 819}, "b": {"900 K": 787}, "c": {"900 K": 677}}, "undoped_conductivity_over_relaxation_time_1e18_per_ohm_m_s": {"900 K": 0.0026}, "undoped_conductivity_over_relaxation_time_by_axis_1e18_per_ohm_m_s": {"a": {"900 K": 0.0027}, "b": {"900 K": 0.003}, "c": {"900 K": 0.0022}}, "undoped_carriers_of_each_sign_per_cm3": {"900 K": 1.1e+17}, "fermi_level_above_the_conduction_band_bottom_eV": {"300 K": [-0.17, -0.11, -0.05, 0.02], "600 K": [-0.4, -0.28, -0.16, -0.04], "900 K": [-0.65, -0.48, -0.3, -0.11]}, "conductivity_mass_in_electron_masses": {"300 K": [12, 12, 12, 15], "600 K": [25, 25, 25, 28], "900 K": [39, 39, 40, 43]}, "seebeck_mass_in_electron_masses": {"300 K": [6.9, 6.9, 6.9, 6.6], "600 K": [5.7, 5.7, 5.7, 5.3], "900 K": [4.8, 4.8, 4.8, 4.5]}, "highest_power_factor_over_relaxation_time_1e10_W_per_m_K2_s": {"300 K": 5.0, "600 K": 4.5, "900 K": 3.8}, "doping_at_that_power_factor_per_cm3": {"300 K": 7e+20, "600 K": 1e+21, "900 K": 1e+21}, "seebeck_coefficient_at_that_power_factor_microvolt_per_K": {"300 K": -186, "600 K": -212, "900 K": -241}, "gap_of_these_bands_eV": 1.38}, "structure": {"cell": {"a": 5.586, "b": 7.98, "c": 8.248}, "sites": [["Pb", "4d", 0.4947, 0.2049, 0.25], ["U", "4a", 0, 0, 0], ["O", "4c", 0.8425, 0.25, 0], ["O", "4d", 0.1357, 0.0395, 0.25], ["O", "8e", 0.2963, 0.0863, 0.5782]], "relaxed_in": "r²SCAN", "starting_structure": "a calculated one from the Materials Project"}, "ground_state": {"method": "r²SCAN", "program": "dft", "energy_above_hull_meV_per_atom": 0, "magnetic_order": "none"}, "notes_on_the_results": {"notes": ["Those differ slightly, which adds to the error of any difference between the runs, and can by itself fail a check.", "The undoped crystal's own electrons and holes change the coefficient by 10 μV/K or more up to 10¹⁸ per cm³ at 900 K, and the second set's often at heavier doping and lower temperature too. Those values hang on the gap, and on giving electrons and holes the same relaxation time. r²SCAN usually makes a gap too narrow. HSE06 gives these bands a gap of 2.77 eV.", "The electrons are so heavy that they may hop rather than move in bands, which the calculation assumes.", "The bands have a gap of 1.38 eV, against a gap of 1.69 eV without spin–orbit coupling. r²SCAN puts empty f bands too low and filled ones too high, so these results would be unreliable if the narrow f bands of U lay near a band edge, which this calculation doesn't tell.", "Within 0.3 eV of their bottom, the conduction bands have minima at Γ (one valley), at the zone-boundary point k = (0, 0.5, 0) (one valley, 0.07 eV higher), at the zone-boundary point k = (0.5, 0, 0) (one valley, 0.14 eV higher) and at the zone-boundary point k = (0.5, 0, 0.5) (one valley, 0.15 eV higher). Here k is in the reciprocal axes of the conventional cell. Valleys with a barrier of under 15 meV between them count as one. Where two bands cross, the interpolation can make the crossing look like a valley.", "The electrons are so heavy that their band is probably the f band of U, so these values are unreliable.", "The sums count the calculated bands' states within 1.2 eV of the band edges, with BoltzTraP2's limit on the Fermi function's argument (fd._FD_XMAX) set to 60. For the second set, our script finds the mean squared velocity at each energy in bins of 0.005 meV, on up to eight randomly shifted k-meshes.", "BoltzTraP2 interpolated the bands from 238 k-points that symmetry leaves distinct, and misses further points near the edges by about 1 meV. The crystal's lattice planes lie up to 8.2 Å apart, so each k-point near a band edge was put on a line of 12 across the zone, at right angles to those planes. As a check, the sums were repeated with lines of half as many, and with a Fourier series that is smoother from one line to the next, each time with other random shifts. That changes the given tables of Seebeck coefficients and conductivities by 5% or less, with a coefficient's size taken as at least 86 μV/K and at most 500. Any that it changes by over 5%, or doesn't give, is null, as is an axis's coefficient wherever its conductivity is. So is any mass or power factor that rests on one, or itself changes by over 10%, or whose best doping isn't settled.", "The undoped values hang on the gap, and the coefficient above all on the assumption that electrons and holes have the same relaxation time. At 300 and 600 K so few carriers cross the gap that they aren't given.", "The highest power factor is sought among the dopings of 10¹⁷ to 10²¹ per cm³ that give the coefficient the carriers' own sign, and leave the Fermi level within 0.5 eV of the gap. At 600 and 900 K it is still rising at one of those limits."]}, "run_times": {"this_property": ["r²SCAN+SOC single point with band energies (24 atoms, 24 k-points, bands at 30 k-points): 83 s on 4 vCPUs (Intel Xeon 6975P-C).", "r²SCAN+SOC single point with band energies (24 atoms, 24 k-points, bands at 87 k-points): 66 s on 16 vCPUs (Intel Xeon).", "r²SCAN+SOC single point with band energies (24 atoms, 24 k-points, bands at 167 k-points): 25 min on 16 vCPUs (Intel Xeon).", "BoltzTraP2, band interpolation and Boltzmann transport, 3 runs (24 atoms, 19 bands): from 18 s (238 irreducible k-points) to 19 s (126 irreducible k-points) on 4 vCPUs (AMD EPYC), summing to 55 s.", "BoltzTraP2, band interpolation and search for valleys (24 atoms, 19 bands, 77 irreducible k-points): 2 s on 4 vCPUs (AMD EPYC).", "Together these used 7.1 vCPU-hours."]}}